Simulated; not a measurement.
{"formula": "PtVS2", "space_group": "P6_3/mmc", "property": "optical response and colour of a metal", "method": {"name": "r²SCAN", "program": "dft", "known_error": "In our tests on 21 metals, its reflectance near 633 nm missed the measured one by 4 percentage points in the median, but by 19 to 28 in copper, TiN and AuAl₂, and in an earlier test by 38 in VN."}, "notes": ["The spectrum is that of independent particles, without local fields or spin–orbit coupling. The free electrons' damping isn't calculated, but taken as 0.1 eV. The transitions between bands are smeared by 0.1 eV, and their lifetimes, which would smooth peaks and dips, are left out.", "A reflectance is a flat surface's at normal incidence, and the colour is that of its mirror reflection in daylight. They and ε are means over polarisations. The film is free-standing and has that mean ε, and the sunlight is AM1.5G. The sphere is far smaller than the wavelength, and a value for a range is a mean over photon energy. The dip is the lowest clear local minimum from 390 to 750 nm, and its place is only rough.", "The lowest plasmon is taken as the first energy at which ε₁ rises through zero with an ε₂ under 2, or under 5 if that zero is sharp. The strongest peak of energy loss can lie far higher. Over 8 eV ε₁ often grazes zero, so the plasmon can be many eV wide, and another zero could have counted. Its energy hasn't been tested against measurement."], "values": {"unscreened_plasma_energy_of_free_electrons_eV": 3.72, "least_unscreened_plasma_energy_over_polarisations_eV": 1.51, "polarisation_of_plasmon_and_onset": "across c", "lowest_plasmon_eV": 23.31, "interband_onset_eV": null, "reflectance_percent": {"450 nm": 47, "550 nm": 44, "633 nm": 46, "650 nm": 46}, "permittivity_at_633_nm": {"ε1": 7.5, "ε2": 14}, "dip_in_reflectance": {"wavelength_nm": 390, "reflectance_percent": 41}, "interband_ε2": {"0.5 eV": 23, "0.75 eV": 17, "1 eV": 13, "1.25 eV": 12, "1.5 eV": 13, "2 eV": 14, "3 eV": 11, "5 eV": 13}, "colour_CIELAB": {"L*": 72, "a*": 3, "b*": -2, "C*": 3}, "sunlight_absorbed_by_an_opaque_piece_percent": 53, "daylight_through_a_10_nm_film_percent": 34, "width_of_hyperbolic_range_eV": 0.0, "absorption_of_a_small_sphere_in_water_um2_per_um3": {"400 to 700 nm": 13, "700 to 1350 nm": 5.9}, "mean_interband_ε2_from_800_to_2500_nm": 15}, "structure": {"cell": {"a": 3.097, "c": 14.944}, "sites": [["Pt", "2a", 0, 0, 0], ["V", "2c", "1/3", "2/3", 0.25], ["S", "4e", 0, 0, 0.1522]], "relaxed_in": "r²SCAN", "starting_structure": "a calculated one from the Alexandria database"}, "ground_state": {"method": "r²SCAN", "program": "dft", "energy_above_hull_meV_per_atom": 128, "magnetic_order": "none"}, "notes_on_the_results": {"notes": ["The free electrons' plasma energy is 3.72 eV (4.4 across c and 1.5 along c). The plasmon is given for light polarised across c, where the crystal conducts best. That polarisation's ε₁ first rises through zero at 1.10 eV, but with an ε₂ of 16 that is too damped to count as a plasmon. The lowest zero that is sharp, or has little loss, is the plasmon at 23.31 eV.", "Up to 8 eV, the mean ε₂ of the transitions between bands has a local peak of 20 at 3.4 eV. For light polarised across c, the ε₂ of the transitions between bands is already over 1 at 0.3 eV, the lowest energy that is looked at, so no onset is given. A clear window, in which it stays under 1 just above the plasmon, is looked for only where the plasmon lies under 5 eV.", "At 633 nm, depending on the polarisation, it reflects 48% across c and 42% along c, a contrast of 7 points by the unrounded values.", "Between 0.5 and 5 eV, a small sphere of it in water absorbs with its most prominent peak at 3.08 eV, where its cross-section for each volume is 22 μm² per μm³ and ε is 0.63 + 9.1i for the polarisation that absorbs most. By 5 eV that cross-section has risen further, to 50. The sphere's plasmon needs ε₁ near −3.5 and a small ε₂.", "From 0.3 eV, the lowest energy that is looked at, to 1.10 eV, ε₁ is negative for one polarisation and positive for another, and that is the widest of several such stretches. But to count as hyperbolic it has to be larger in size than ε₂ in both, and no such range is 0.05 eV wide. Within that stretch it comes nearest at 0.41 eV, where ε is −93 + 54i across c and 21 + 26i along c."]}, "run_times": {"this_property": ["r²SCAN single point with independent-particle optics (8 atoms, 588 k-points, 102 bands, k·p interpolation between the k-points): 60 s on 4 vCPUs (AMD EPYC)."]}}